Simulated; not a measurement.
{"formula": "Y3Pt2Au", "space_group": "Cmmm", "property": "relaxed structure and formation energy", "method": {"name": "r²SCAN", "program": "our DFT code", "known_error": "On alloys and other crystals with few anions or none in our tests, it missed measured formation enthalpies by 0.05 eV per atom and volumes by 1.5% on average. Its competing phases and elements may have used any of our builds. Put on one zero, their energies agreed within 0.13 meV per atom in nine of ten, but about one magnetic run in fifty ended in another state."}, "notes": ["A learned potential took the relaxation's first steps, and DFT finished it. No distortion of lower symmetry was looked for, except any that an order of spins or orbitals brings, so the crystal may be unstable against one.", "The values with spin–orbit coupling rest on a further run, with no atom moved. All the others leave it out. In our tests on six compounds, our DFT code and VASP differed by 0.01 eV per atom on average in the coupling's effect on the formation energy.", "The hull is built from a list of measured and predicted phases of these elements, in the same method. Most of those were relaxed by a learned potential and then loosely by DFT, which in a few left the potential's cell as it was.", "In our tests the cohesive energies of 22 transition metals missed by 0.4 eV per atom on average, and a compound carries its elements' errors in proportion.", "The states at the Fermi level are averaged over about 0.1 eV.", "A label such as Y1 counts that element's sites, in the structure's order.", "The formation energy is relative to hcp Y (ferromagnetic in r²SCAN, unlike the real metal; the moments lower that metal by about 40 meV per Y atom), fcc Pt and fcc Au.", "Our list of phases has no other structure of this formula, so none was compared."], "values": {"formation_energy_eV_per_atom": -1.152, "energy_above_hull_meV_per_atom": 72, "cohesive_energy_eV_per_atom": 5.68, "band_gap_eV": 0.0, "states_at_fermi_level_per_eV_per_atom": 0.59, "unenhanced_sommerfeld_coefficient_mJ_per_K2_per_mol_of_atoms": 1.39, "density_g_per_cm3": 10.87, "volume_Å3_per_atom": 21.73, "magnetic_order": "none", "formation_energy_with_spin_orbit_eV_per_atom": -1.137, "band_gap_with_spin_orbit_eV": 0.0, "states_at_fermi_level_with_spin_orbit_per_eV_per_atom": 0.59, "dimensions_of_bonding": 3, "is_polar": false, "nearest_neighbours_Å": {"Y–Pt": 3.01, "Y–Au": 3.05}, "neighbours": {"Y1": "4 Pt at 3.01 Å, 4 Au at 3.05 Å and 6 Y (2 at 3.52 and 4 at 3.56 Å)", "Y2": "6 Pt (2 at 3.01 and 4 at 3.05 Å), 2 Au at 3.10 Å and 6 Y (2 at 3.42, 2 at 3.52 and 2 at 3.56 Å)", "Pt": "8 Y (4 at 3.01 and 4 at 3.05 Å), 2 Au at 3.49 Å and 4 Pt (2 at 3.52 and 2 at 3.56 Å)", "Au": "8 Y (4 at 3.05 and 4 at 3.10 Å), 4 Pt at 3.49 Å and 2 Au at 3.52 Å"}, "lowest_mixture_of_other_formulas": [{"formula": "Y2PtAu", "space_group": "P2_1/m", "share_of_atoms": 0.667, "formation_energy_eV_per_atom": -1.16, "structure_is_from": "Alexandria"}, {"formula": "YPt", "space_group": "Pnma", "share_of_atoms": 0.333, "formation_energy_eV_per_atom": -1.351, "structure_is_from": "the Materials Project"}], "energy_above_that_mixture_meV_per_atom": 72}, "structure": {"cell": {"a": 4.982, "b": 14.874, "c": 3.519}, "sites": [["Y", "2a", 0, 0, 0], ["Y", "4i", 0, 0.3287, 0], ["Pt", "4j", 0, 0.1645, 0.5], ["Au", "2c", 0.5, 0, 0.5]], "relaxed_in": "r²SCAN", "before_relaxation": {"source": "a calculated one from the Alexandria database", "space_group": "Cmmm", "cell": {"a": 5.019, "b": 14.95, "c": 3.538}, "sites": [["Y", "2a", 0, 0, 0], ["Y", "4i", 0, 0.3291, 0], ["Pt", "4j", 0, 0.1651, 0.5], ["Au", "2c", 0.5, 0, 0.5]]}}, "notes_on_the_results": {"notes": ["No lower state came from starting with parallel spins."]}, "run_times": {"relaxation_and_ground_state": ["The learned potential PET-MAD, first guess at the structure, which DFT may not use (6 atoms): 15 s on 4 vCPUs (AMD EPYC).", "Our DFT code, r²SCAN single point, 5 runs (6 atoms): from 13 s (80 k-points, spin-polarised) to 33 s (672 k-points) on 4 vCPUs (Intel Xeon), summing to 1.7 min.", "Our DFT code, r²SCAN relaxation (6 atoms, 288 k-points, 4 steps): 20 s on 4 vCPUs (Intel Xeon).", "Our DFT code, r²SCAN single point with band energies (6 atoms, 336 k-points, bands at 310 k-points): 6 s on 16 vCPUs (AMD EPYC).", "Our DFT code, r²SCAN single point with density of states (6 atoms, 140 k-points, 1,120-point k-mesh for the density of states): 27 s on 4 vCPUs (Intel Xeon).", "Our DFT code, r²SCAN+SOC single point with density of states (6 atoms, 140 k-points, 1,120-point k-mesh for the density of states): 14 s on 16 vCPUs (AMD EPYC).", "Together these used 16 vCPU-minutes."]}}